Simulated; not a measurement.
{"formula": "NiTc2O8", "space_group": "C2/m", "property": "effective masses", "method": {"name": "r²SCAN+U+rVV10 without spin–orbit coupling or phonons, as the bare bands' conductivity masses, averaged over each edge's carriers at 300 K", "program": "The DFT code and BoltzTraP2 26.3.1"}, "notes": ["A carrier's mass is the harmonic mean over directions.", "The distance to the next band is the least at one k-point, among the states within 0.1 eV of the edge.", "The moments are held in their order, which a real crystal may have lost at 300 K. Another order, even of nearly the same energy, can halve or double a heavy mass.", "These masses can depend strongly on the U, and with the same U two codes differed by a quarter in one of our tests. Real carriers in such a crystal may hop as small polarons, which are left out.", "The remaining notes are on the crystal's structure and ground state.", "In our tests on oxides of divalent Mn or Ni, the gap in r²SCAN with a U was mostly too narrow, by up to 1.8 eV.", "r²SCAN+U+rVV10 can choose the wrong magnetic order, or give one to a crystal that really has none."], "caution": "Some of these results are doubtful; see the notes after them.", "values": {"electron_mass_mₑ": 4.6, "electron_masses_by_direction_mₑ": {"at 6° from c": 1.8, "at 6° from the normal to the bc plane": 12, "along b": 33}, "electron_density_of_states_mass_mₑ": 9.7, "effective_density_of_conduction_states_at_300_K_per_cm3": 7.6e+20, "distance_to_the_next_conduction_band_of_its_spin_eV": 0.01, "hole_mass_mₑ": 4.3, "hole_masses_by_direction_mₑ": {"along a": 2.3, "normal to the ab plane": 6.4, "along b": 8.9}, "hole_density_of_states_mass_mₑ": 6.6, "effective_density_of_valence_states_at_300_K_per_cm3": 4.2e+20, "distance_to_the_next_valence_band_of_its_spin_eV": 0.01}, "structure": {"cell": {"a": 8.415, "b": 7.835, "c": 4.968, "beta": 97.22}, "sites": [["Ni", "2a", 0, 0, 0], ["Tc", "4i", 0.2257, 0, 0.6426], ["O", "4i", 0.1806, 0, 0.2912], ["O", "4i", 0.4245, 0, 0.728], ["O", "8j", 0.1352, 0.1725, 0.7793]], "relaxed_in": "r²SCAN+U+rVV10 (U = 2.4 eV on Ni)", "starting_structure": "a calculated one from the Alexandria database"}, "ground_state": {"method": "r²SCAN+U+rVV10", "program": "dft", "energy_above_hull_meV_per_atom": 142, "magnetic_order": "antiferromagnetic"}, "notes_on_the_results": {"notes": ["The magnetic cell is twice as large as the crystal's primitive cell. That folds the bands, so the next band can be the same one, brought from another wavevector.", "The remaining notes are on the crystal's structure and ground state.", "The crystal lies 142 meV per atom above another structure of this formula, one built by analogy with a form of NiRe₂O₈, in space group P-3."], "on_the_method": {"known_error": "We have no test on magnets or on bands as narrow as its electrons' and holes', whose masses depend strongly on the functional and the U, and whose real carriers often hop as small polarons."}}, "run_times": {"this_property": ["r²SCAN+U+rVV10 single point with band energies, 6 runs (22 atoms, 128 k-points, spin-polarised): from 15 s (bands at 44 k-points) to 92 s (bands at 320 k-points) on 16 vCPUs, summing to 4.4 min.", "BoltzTraP2, band interpolation and Boltzmann transport (22 atoms, 24 bands, 597 irreducible k-points): 26 s on 4 vCPUs (Intel Xeon).", "Together these used 72 vCPU-minutes."]}}